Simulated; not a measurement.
{"formula": "FeNb2O6", "space_group": "Pbcn", "property": "barrier to an ion's migration", "of": {"ion": "O", "charge": -2, "mechanism": "vacancy", "path": "the easiest"}, "method": {"name": "r²SCAN+U (U = 2.5 eV on Fe) in a supercell, on paths from nudged elastic bands in the learned potential PET-OMat", "program": "The DFT code, with UPET 0.3.1 and ASE 3.30 for the paths", "known_error": "For doubly charged ions in magnets we have compared only two barriers with measurements, and r²SCAN+U was within the measured range for Co in CoO, and 0.4 eV above it for Ni in NiO, where half of that came from a saddle that ended in a higher electronic state."}, "notes": ["The barrier is the least energy, above the lowest form of one isolated vacancy, at which the hops that were found join into an endless path. The energy to make the vacancy, its binding to other defects, and zero-point motion are left out.", "The supercell has 72 atoms and repeats every 7.7 Å, with the crystal's lattice held. The vacancy is made by removing O²⁻, against a uniform background charge, so no polaron goes with it.", "The potential's own figures come from structures that the learned potential PET-OMat relaxed and DFT didn't. The potential was trained on PBE, and has no notion of charge.", "The limiting hop is that of DFT's path, and needn't be the one that sets the potential's own barrier.", "An element's sites are numbered in the order in which the structure lists them.", "The search follows a limited number of forms and hops, and can miss a lower path.", "Fixed settings of the search for hops, unless a run says otherwise: BFGS relaxes the defect's forms to 0.015 eV/Å or for 150 steps, whichever comes first. Each hop is first relaxed halfway along, in up to 5 of the roomiest ways past the atoms in between. Only hops that may bear on a barrier, and a few more, get a band, by one of those ways. Another way gets one only if its middle lies below that band's top, so a lower way can be missed. A band starts with 5 to 9 images between its ends, and has springs of 1 eV/Å² and the improved tangent. FIRE moves it to 0.3 eV/Å or for 25 steps, and then, with its top image climbing and looser limits for the others, to 0.04 eV/Å or for 80 steps. A band that passes a resting place is split there. A top image that hasn't settled is then moved on its own, by BFGS. A hop is given up if its ends relax to other places, if over 0.12 eV/Å is left on its top image, or if an atom jumps over 2.2 Å between images. In a larger cell BFGS relaxes each form and saddle to 0.01 eV/Å or for 110 steps, with a saddle kept from moving along its unstable mode, or along its band if none is found. It counts as lost there if its fastest atom's distance to one of its 4 nearest neighbours changes by over 0.3 Å. Any band still running 120 minutes into the search is stopped, and so is any relaxation at 180 minutes.", "Fixed settings of the denser bands in PET-OMat: up to 12 hops that still have no saddle, and may decide the easiest path or the barrier that was asked for, get such bands from two starts, and keep the lower. Those have 7 to 35 images between their ends, whatever number the run has set, and springs of 5 eV/Å². FIRE moves them whole for up to 250 steps, and only then do their top images climb, by BFGS. They are given up 220 minutes into the search, and in this potential the search's other two limits on time are 180 minutes longer than usual.", "Fixed settings of DFT's correction of a hop: it takes up to 10 quasi-Newton steps, which start from the potential's force constants and move no atom over 0.2 Å. They end once the next is predicted to change the energy by under 0.02 eV, or 0.06 after the last that is allowed, and that change is added. A saddle whose first forces reach 0.15 eV/Å (rms) is also tested by a step off it, if any step is left.", "The remaining notes are on the crystal's structure and ground state.", "In our tests on oxides, the gap in r²SCAN with a U missed measured ones by 0.5 eV on average, and was about as often too wide as too narrow.", "r²SCAN+U can choose the wrong magnetic order, or give one to a crystal that really has none."], "caution": "Some of these results are doubtful; see the notes after them.", "structure": {"cell": {"a": 14.284, "b": 5.765, "c": 5.051}, "sites": [["Fe", "4c", 0, 0.168, 0.25], ["Nb", "8d", 0.1607, 0.3171, 0.7453], ["O", "8d", 0.0807, 0.1155, 0.8985], ["O", "8d", 0.0966, 0.3987, 0.4234], ["O", "8d", 0.2444, 0.3736, 0.0724]], "relaxed_in": "r²SCAN+U (U = 2.5 eV on Fe)", "starting_structure": "a measured one from the Crystallography Open Database"}, "values": {"barrier_eV": 1.02, "path_crosses_the_crystal": "along c", "hops_calculated_in_DFT": [{"between": "O2 and O3", "length_Å": 2.6, "saddle_above_the_lowest_form_eV": 0.6}, {"between": "O1 and O2", "length_Å": 2.81, "saddle_above_the_lowest_form_eV": 0.88}, {"between": "O2 and O2", "length_Å": 2.78, "direction": "in the bc plane", "saddle_above_the_lowest_form_eV": 1.02}, {"between": "O1 and O2", "length_Å": 2.91, "saddle_above_the_lowest_form_eV": 1.09}, {"between": "O1 and O3", "length_Å": 2.99, "saddle_above_the_lowest_form_eV": 1.46}, {"between": "O2 and O3", "length_Å": 2.86, "saddle_above_the_lowest_form_eV": 1.52}, {"between": "O2 and O3", "length_Å": 2.76, "saddle_above_the_lowest_form_eV": 1.54}, {"between": "O1 and O1", "length_Å": 2.85, "direction": "along ⟨012⟩", "saddle_above_the_lowest_form_eV": 1.61}], "energy_above_the_lowest_form_eV": {"O1": 0.0, "O2": 0.27, "O3": 0.51}, "neighbours_of_the_moving_ion": {"at_the_limiting_saddle": "1 Nb at 1.80 Å and 1 Fe at 2.10 Å", "nearest_other_atom_there": "O at 2.57 Å", "nearest_Nb_there_had_they_not_moved": "1.57 Å", "nearest_Nb_when_it_is_on_its_lattice_site": "2 at 1.92 to 2.08 Å"}, "by_the_learned_potential_alone": {"barrier_without_size_correction_eV": 0.97, "energies_along_the_limiting_hop_without_size_correction_eV": [0.13, 0.34, 0.64, 0.92, 1.08, 0.73, 0.14], "limiting_hop_bows_by_Å": 0.2}}, "ground_state": {"method": "r²SCAN+U", "program": "dft", "energy_above_hull_meV_per_atom": 0, "magnetic_order": "antiferromagnetic", "kind_of_order_is_decided_in_this_method": false}, "notes_on_the_results": {"notes": ["Those differ slightly, which adds to the error of any difference between the runs, and can by itself fail a check.", "As the potential relaxes it in this supercell, without DFT, the vacancy is lowest at O1. It is 0.13 eV higher at O2 and 0.42 eV higher at O3.", "The barrier isn't corrected for the strain between the defect and its periodic copies, which is often worth 0.1 eV. The potential's correction, from a cell of 288 atoms (15.3 Å), wasn't applied, since the potential misses r²SCAN+U's energy for a form or saddle here by over 0.2 eV. The potential's own barrier is about the same in both cells, at 0.97 and 0.97 eV. By a sum over point charges, the charge's interaction with its copies makes the barrier too high by about 1.2 eV divided by the static permittivity, which wasn't calculated.", "The supercell's net moment is 0.0 μB with the vacancy at rest, and 0.0 at the saddle. Each was started from one pattern of spins, and other states of the spins or orbitals, which weren't searched, could shift the barrier.", "On the potential's vacancy and saddle, r²SCAN+U found forces of 0.30 eV/Å (rms). Relaxing them in r²SCAN+U moved atoms by up to 0.10 Å. That took 3 steps for the vacancy and 2 steps for the saddle.", "Of 25 candidate hops, the potential has a finished band for 18. With no correction for the cell's size, it has the limiting hop's top at 1.08 eV. The lowest hops that this calculation left to the potential are one from O1 to O1, of 2.75 Å along ⟨102⟩, with its top at 1.01 eV; one from O1 to O3, of 2.99 Å along ⟨102⟩, at 1.43 eV; one from O1 to O3, of 2.91 Å, at 1.50 eV. Those with no finished band include one from O1 to O2, of 3.12 Å, whose roughly relaxed middle lies at 1.94 eV.", "Joining hops into one network in all three directions takes 1.53 eV, by a calculation that rests partly on structures which only the potential relaxed.", "To the potential this lattice is squeezed, with a mean pressure of 6.4 GPa, which can shift its own values. PET-OMat learned the oxides and fluorides of Fe with a Hubbard U. PET-OMat takes no spins as input, and learned mostly from parallel ones.", "In the supercell the potential has 1.06 eV for the saddle that limits its own easiest path, and on the same structures, with no atom moved, a second potential, MACE-MPA-0, has 1.06 eV.", "The remaining notes are on the crystal's structure and ground state.", "The magnetic order is undecided, since the lowest states are too close to rank with confidence.", "The gap depends on the order: in r²SCAN+U and on the same k-points, another state, with a net moment of 4.0 μB per formula unit, has a gap that is 0.11 eV narrower."]}, "run_times": {"this_property": ["The learned potential PET-OMat, relaxations and nudged elastic bands for a vacancy's hops, then single points of the smaller cell in MACE-MPA-0 (71 atoms, at least 18 paths, minima and saddles relaxed again with 287 atoms): 46 min on 16 vCPUs (AMD EPYC).", "The learned potential PET-OMat, finite-difference Hessian to precondition DFT's steps, 11 runs (71 atoms): 30 to 53 s each on 4 vCPUs, summing to 7.9 min.", "r²SCAN+U single point, 39 runs (71 atoms, 1 k-point, spin-polarised, charged cell): 76 s to 5.3 min each on 4 vCPUs, summing to 91 min.", "r²SCAN+U single point (71 atoms, 1 k-point, spin-polarised, charged cell): 5 s on one H100 GPU.", "r²SCAN+U single point, with its SCF unconverged, 7 runs (71 atoms, 1 k-point, spin-polarised, charged cell): 4.9 to 20 min each on 4 vCPUs, summing to 72 min.", "r²SCAN+U single point, 2 runs (71 atoms, 1 k-point, spin-polarised, charged cell): 21 to 22 s each on one H100 GPU.", "r²SCAN+U single point, 6 runs (71 atoms, 1 k-point, spin-polarised, charged cell): 2.2 to 8.5 min each on 16 vCPUs, summing to 25 min.", "Together these used 30 vCPU-hours and 49 s of an H100."]}}